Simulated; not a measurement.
{"formula": "GaPSeS3", "space_group": "P1", "property": "band gap under pressure", "method": {"name": "r²SCAN, from cells of slightly less and more volume with the shape and atoms relaxed, at 0 K", "program": "dft", "known_error": "In our tests of r²SCAN on nine mostly stiff crystals without moments, the gap's dE/d ln V was on average 1.0 eV from the measured one and its dE/dP 7 meV per GPa, though a soft crystal's error per GPa can be many times that."}, "notes": ["The remaining notes are on the crystal's structure and ground state.", "The gap in r²SCAN is typically 20 to 30% too narrow, by our tests."], "caution": "Some of these results are doubtful; see the notes after them.", "structure": {"cell": {"a": 5.611, "b": 5.718, "c": 5.937, "alpha": 117.49, "beta": 118.06, "gamma": 90.1}, "sites": [["Ga", "1a", 0, 0, 0], ["P", "1a", 0.2567, 0.7616, 0.5057], ["Se", "1a", 0.8854, 0.4092, 0.2509], ["S", "1a", 0.1543, 0.0935, 0.7446], ["S", "1a", 0.3552, 0.8577, 0.2605], ["S", "1a", 0.5937, 0.6569, 0.7444]], "relaxed_in": "r²SCAN", "starting_structure": "a calculated one from the Open Quantum Materials Database"}, "values": {"gap_slope_with_pressure_meV_per_GPa": -131, "gap_slope_with_log_volume_eV": 3.11, "least_direct_gap_slope_with_log_volume_eV": 0.65, "hydrostatic_bulk_modulus_GPa": 23.8}, "ground_state": {"method": "r²SCAN", "program": "dft", "energy_above_hull_meV_per_atom": 3, "band_gap_eV": 2.46, "magnetic_order": "none"}, "notes_on_the_results": {"notes": ["With 2% less and more volume (steps of 0.02 in ln V), and the shape and atoms relaxed, the pressure changes by +0.50 and −0.45 GPa, which is a bulk modulus of 23.8 GPa. Each 1% of volume changes a by 0.48%, b by 0.55% and c by 0.21%, and the angles too.", "The r²SCAN gap changes by −63 meV when squeezed and by +61 meV when stretched, so dE/d ln V is 3.11 eV and dE/dP is −130.7 meV per GPa.", "The least direct gap changes by −13 meV when squeezed and by +13 meV when stretched, so its dE/d ln V is 0.65 eV and its dE/dP is −27.3 meV per GPa.", "A slope of under 1 eV in the volume is within the method's error, so even its sign is unsure."]}, "run_times": {"this_property": ["r²SCAN relaxation in a fixed cell, 11 runs (6 atoms, 294 k-points): from 10 s (1 step) to 61 s (5 steps) on 16 vCPUs, summing to 4.5 min.", "r²SCAN single point with band energies, 3 runs (6 atoms, 4×4×4 k-mesh): from 17 s (bands at 125 k-points) to 18 s (bands at 120 k-points) on 4 vCPUs (AMD EPYC), summing to 52 s.", "Together these used 75 vCPU-minutes."]}}